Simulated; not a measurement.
{"formula": "La3O3Se", "space_group": "R-3", "property": "band gap under pressure", "method": {"name": "r²SCAN, from cells of slightly less and more volume with the shape and atoms relaxed, at 0 K", "program": "dft", "known_error": "In our tests of r²SCAN on nine mostly stiff crystals without moments, the gap's dE/d ln V was on average 1.0 eV from the measured one and its dE/dP 7 meV per GPa, though a soft crystal's error per GPa can be many times that."}, "caution": "Some of these results are doubtful; see the notes after them.", "values": {"gap_slope_with_pressure_meV_per_GPa": 17.6, "gap_slope_with_log_volume_eV": -1.48, "least_direct_gap_slope_with_log_volume_eV": -0.93, "hydrostatic_bulk_modulus_GPa": 83.7}, "structure": {"cell": {"a": 7.055, "c": 21.387}, "sites": [["La", "18f", -0.0001, 0.331, 0.4043], ["O", "18f", 0.0001, 0.3335, 0.2915], ["Se", "6c", 0, 0, 0.1667]], "relaxed_in": "r²SCAN", "starting_structure": "a calculated one from the Alexandria database"}, "ground_state": {"method": "r²SCAN", "program": "dft", "energy_above_hull_meV_per_atom": 24, "band_gap_eV": 0.28, "magnetic_order": "none"}, "notes_on_the_results": {"notes": ["With 1% less and more volume (steps of 0.01 in ln V), and the shape and atoms relaxed, the pressure changes by +0.86 and −0.82 GPa, which is a bulk modulus of 83.7 GPa. Each 1% of volume changes a by 0.30% and c by 0.39%.", "The r²SCAN gap changes by +15 meV when squeezed and by −15 meV when stretched, so dE/d ln V is −1.48 eV and dE/dP is 17.6 meV per GPa.", "The least direct gap changes by +9 meV when squeezed and by −10 meV when stretched, so its dE/d ln V is −0.93 eV and its dE/dP is 11.1 meV per GPa.", "A slope of under 1 eV in the volume is within the method's error, so even its sign is unsure.", "The remaining notes are on the crystal's structure and ground state.", "In r²SCAN, a gap as narrow as this crystal's is often half the real one, or less."]}, "run_times": {"this_property": ["r²SCAN relaxation in a fixed cell, 5 runs (14 atoms, 162 k-points): from 11 s (1 step) to 19 s (4 steps) on 16 vCPUs (AMD EPYC), summing to 71 s.", "r²SCAN single point with band energies, 3 runs (14 atoms, bands at 90 k-points): from 14 s to 17 s (both of those: 81 k-points) on 16 vCPUs (AMD EPYC), summing to 46 s.", "Together these used 31 vCPU-minutes."]}}